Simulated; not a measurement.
{"formula": "La2Au3InGa4", "space_group": "P-4m2", "property": "plasma frequency and Fermi velocity", "method": {"name": "r²SCAN", "program": "The DFT code and BoltzTraP2 26.3.1", "known_error": "In our tests on 28 metals, its plasma frequencies missed the measured ones by 13% in the median and were mostly too high, most of all in the magnets Fe and FeSn, at 1.7 and 2.6 times the measured."}, "notes": ["BoltzTraP2 interpolated the bands from 616 irreducible k-points. The sums over the Fermi surface are at 300 K, without spin–orbit coupling. The plasma frequency is Drude's, unscreened. All electrons are taken to have one mean free path λ, which isn't calculated. Correlations that make electrons heavier are left out."], "values": {"plasma_frequency_eV": 4.73, "rms_fermi_velocity_1e5_m_per_s": 7.12, "resistivity_times_mean_free_path_1e-16_ohm_m2": 16.4, "lowest_plasma_frequency_eV": 3.35, "highest_plasma_frequency_eV": 5.28, "resistivity_times_mean_free_path_along_best_axis_1e-16_ohm_m2": 13.2, "resistivity_times_mean_free_path_along_worst_axis_1e-16_ohm_m2": 31.9}, "structure": {"cell": {"a": 4.42, "c": 10.909}, "sites": [["La", "2g", 0, 0.5, 0.2587], ["Au", "1a", 0, 0, 0], ["Au", "2g", 0, 0.5, 0.625], ["In", "1b", 0.5, 0.5, 0], ["Ga", "1c", 0.5, 0.5, 0.5], ["Ga", "1d", 0, 0, 0.5], ["Ga", "2g", 0, 0.5, 0.8548]], "relaxed_in": "r²SCAN", "starting_structure": "a calculated one from the Alexandria database"}, "ground_state": {"method": "r²SCAN", "program": "dft", "energy_above_hull_meV_per_atom": 3, "magnetic_order": "none"}, "notes_on_the_results": {"notes": ["The plasma frequency is 5.28 eV in the ab plane and 3.35 along c, with a root mean square of 4.73. On their own k-mesh, these sums have 0.36 states per eV and atom at the Fermi level.", "The resistivity times λ is 13.2 × 10⁻¹⁶ Ω m² in the ab plane and 31.9 along c, with a harmonic mean of 16.4."]}, "run_times": {"this_property": ["r²SCAN single point with band energies (10 atoms, 200 k-points, bands at 50 k-points): 35 s on 4 vCPUs (AMD EPYC).", "r²SCAN single point with band energies, 6 runs (10 atoms, 200 k-points): from 14 s (bands at 105 k-points) to 39 s (bands at 616 k-points) on 16 vCPUs (AMD EPYC), summing to 3.0 min.", "BoltzTraP2, band interpolation and Boltzmann transport, 4 runs (10 atoms, 5 bands): from 4 s (252 irreducible k-points) to 7 s (616 irreducible k-points) on 4 vCPUs (AMD EPYC), summing to 21 s.", "Together these used 51 vCPU-minutes."]}}